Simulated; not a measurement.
{"material": "amorphous SiO₂/largely crystalline HfO₂ with an oxide layer of 75% Ti and 25% Pr", "family": "dipole layers between amorphous silica and largely crystalline hafnia", "design": {"dopant": "Ti", "codopant": "Pr", "share": 25}, "added_cations_1e14_per_cm2": {"Pr": 1.81, "Ti": 5.44}, "method": "Learned potentials made this structure. NEP89 quenched the two films, and PET-MAD relaxed them, and then, with every mass set to 25 u, melted the middle of the stack at 5000 K, held it at 3200 K for 4.5 ps, cooled it to 1400 K in 9 ps and then to 100 K, and relaxed it. r²SCAN in our DFT code at 500 eV (PAW, Γ point, dipole correction) then relaxed it for up to 12 steps, towards 0.12 eV/Å. Atoms tagged 0 stayed where the potentials put them, and those tagged 2 moved as one body. The undoped stacks' and crystalline oxides' values were calculated beforehand in our DFT code, with the same PAW files. A threshold shift is the vacuum step of a blank, which is the same stack with a layer of HfO₂, less this stack's. The learned potential is poor for open 4f shells, so it melted La in place of Pr, and only the DFT relaxation tells the two apart. There Pr is trivalent, with its 4f electrons held in the core, so their levels are left out of the gap.", "check_against_measurements": "This method missed its check: for six elements, differences between mean shifts were 0.32 V off, where 0.25 was allowed and predicting no change gives 0.44. That supports a large change's direction, and not its size. The other quantities are unchecked. No measured shift was compared for Pr. Measured with Ti alone, in other stacks: about +0.25 V for 1 nm of its oxide (Maeng et al., Applied Physics Letters 96, 082905, 2010).", "limits": "There is no silicon channel, gate metal or fixed charge, and the layer was put at the interface by hand. The potentials have no explicit long-range electrostatics. PET-MAD's energies favour large dipoles more than r²SCAN's do, so it probably exaggerates differences between layers. The slab's free faces can set its gap. The melt's height is fixed by an assumed volume for each oxide, which the added thickness mostly repeats.", "note": "This is one small glass. Its step scatters from glass to glass by 0.6 to 1.2 V, depending on the layer, so only the mean of many is a prediction. A state's shares are as our DFT code divides it among the atoms, and another division would give other shares.", "caution": "Some of these results are doubtful; see the notes after them.", "zero_of_the_shifts": "The blank only adds HfO₂ to HfO₂, which should shift nothing, yet its vacuum step lies 0.26 ± 0.05 V from that of the stack with no layer, for an unknown cause. So the zero of these shifts is unsure by about that much, and those from the blank were mostly more negative than the measured ones. This layer's mean shift is negative from the blank and positive from the stack with no layer, so the calculation doesn't show which way it moves a threshold.", "threshold_shift_of_all_cells_V": {"mean": -0.144, "standard_error": 0.068, "cells": 127, "mean_from_the_stack_with_no_layer": 0.122}, "r2SCAN": {"vacuum_step_hafnia_less_silica_eV": -1.806, "slab_gap_eV": 2.582, "highest_filled_state_shares": {"O": 0.94, "Si": 0.04, "Hf": 0.0, "Ti": 0.01, "Pr": 0.01}, "lowest_empty_state_shares": {"O": 0.19, "Si": 0.0, "Hf": 0.03, "Ti": 0.77, "Pr": 0.0}, "threshold_shift_V": 0.117, "largest_force_left_eV_per_angstrom": 0.434, "dopants": {"Pr": {"effective_coordination_number": 5.26, "oxygen_bond_angstrom": 2.451, "share_of_its_oxygens_on_Si": 0.54, "share_of_its_oxygens_on_Hf": 0.46}, "Ti": {"effective_coordination_number": 4.73, "oxygen_bond_angstrom": 1.901, "share_of_its_oxygens_on_Si": 0.25, "share_of_its_oxygens_on_Hf": 0.67}}, "Si_O_Si_bridges": 42, "oxygens_on_one_Si": 12, "O_O_bonds": 0}, "structure_from_the_learned_potentials": {"cell_angstrom": [10.5, 10.5, 29.0], "elements": "O O O O O O O O O Si O O Si Si O Si Si Si O O O O O O O Si O O O O O Si O O O O O O O O O O Si Si Si O Si O O O Si O O O Si Si O O Si Si Si O Si O Si Si O O Si O Si Si O Hf O O O O O O O Hf Hf O O O Hf Hf O Hf O O O Hf Hf O Hf O O O Hf O O O O O O Hf O O O O Hf O O Hf O Hf Hf O O O O Hf O Hf O O O O O Hf O Hf Hf O Hf Hf O Hf O Hf O O Ti Ti O Ti Pr Pr O O O O O O O O O Ti O Ti O O Ti O O", "tags": "10010001001010111010110111011000110111100011001000000010111011111011000022212112122111212112221111111212121121222111112212211211122222122122212211111111111111111111111", "positions_angstrom": [[2.642, 2.557, 10.322], [7.977, 2.748, 6.873], [0.426, 9.484, 7.455], [2.685, 9.35, 12.242], [2.584, 2.646, 5.745], [4.185, 0.449, 6.206], [9.515, 9.741, 5.268], [1.622, 5.809, 9.904], [2.039, 4.202, 7.772], [7.746, 1.691, 8.068], [0.047, 9.243, 12.045], [6.371, 1.012, 7.612], [2.569, 1.169, 9.49], [0.568, 9.525, 5.829], [7.122, 0.635, 18.043], [5.34, 5.18, 9.722], [1.936, 5.905, 11.494], [9.56, 9.828, 8.243], [6.37, 0.094, 10.446], [1.297, 8.131, 5.331], [8.566, 6.109, 10.14], [4.071, 0.634, 9.605], [8.597, 4.931, 5.631], [2.046, 7.07, 14.7], [7.664, 2.14, 9.616], [3.467, 3.352, 11.501], [0.085, 3.268, 6.243], [8.037, 8.108, 11.678], [6.022, 6.432, 10.587], [8.351, 9.051, 7.487], [9.152, 0.88, 8.073], [5.559, 10.349, 6.864], [3.891, 2.669, 12.882], [9.824, 7.213, 14.607], [2.138, 6.81, 7.507], [1.524, 0.16, 10.236], [9.495, 9.231, 9.72], [7.243, 2.466, 12.056], [2.389, 4.463, 12.037], [9.245, 4.48, 8.215], [2.243, 1.184, 7.898], [7.773, 6.522, 7.582], [0.677, 6.467, 14.096], [3.85, 8.3, 11.874], [9.147, 3.828, 6.707], [1.614, 5.299, 5.448], [6.322, 1.644, 14.907], [8.038, 7.598, 5.246], [1.598, 0.23, 5.496], [6.657, 4.666, 8.842], [1.607, 3.85, 6.253], [4.051, 5.562, 8.765], [10.165, 6.702, 6.611], [6.602, 9.758, 5.725], [7.396, 1.274, 10.966], [1.216, 6.734, 6.172], [1.208, 0.97, 12.762], [9.215, 3.238, 13.867], [5.114, 9.932, 9.632], [2.69, 1.112, 6.328], [7.512, 6.591, 11.28], [3.236, 6.842, 11.68], [9.113, 9.292, 11.277], [4.566, 8.713, 10.506], [1.376, 10.214, 11.81], [8.066, 5.465, 8.763], [4.764, 4.07, 10.767], [8.557, 0.299, 11.626], [8.619, 6.443, 6.21], [5.19, 9.317, 8.096], [2.451, 5.576, 8.52], [8.099, 9.102, 5.876], [5.478, 3.886, 21.937], [4.008, 7.386, 23.324], [2.713, 2.139, 23.699], [6.784, 5.736, 20.092], [5.155, 9.136, 23.75], [4.087, 9.183, 15.635], [4.065, 3.62, 17.822], [8.008, 3.887, 21.747], [7.984, 5.059, 15.103], [6.595, 5.636, 22.228], [1.344, 2.139, 22.224], [1.286, 3.88, 18.228], [4.08, 9.129, 20.028], [9.76, 5.679, 16.83], [1.345, 9.138, 22.222], [2.89, 3.801, 19.592], [10.406, 2.136, 23.751], [5.432, 2.066, 18.27], [7.094, 6.473, 17.622], [2.714, 9.141, 23.697], [2.712, 5.642, 23.698], [4.008, 0.386, 23.327], [0.3, 2.077, 18.32], [9.201, 2.472, 19.366], [7.848, 3.927, 19.671], [9.674, 0.015, 18.968], [7.548, 5.52, 12.493], [1.525, 2.132, 20.087], [0.425, 5.756, 18.531], [2.758, 7.388, 21.74], [0.702, 4.893, 14.661], [5.153, 5.635, 23.75], [10.189, 7.665, 19.091], [7.963, 5.639, 23.703], [6.786, 2.024, 20.097], [8.15, 10.111, 16.658], [0.228, 3.888, 21.938], [7.394, 9.178, 19.949], [0.229, 7.388, 21.937], [10.407, 9.138, 23.75], [9.259, 7.387, 23.33], [10.044, 10.449, 16.425], [2.333, 1.408, 15.565], [8.081, 7.248, 19.336], [5.667, 0.449, 13.98], [3.168, 7.383, 16.315], [4.007, 3.885, 23.328], [8.008, 0.388, 21.745], [2.036, 6.807, 17.912], [7.965, 2.139, 23.704], [8.01, 7.386, 21.745], [8.296, 6.903, 15.92], [4.484, 7.42, 17.976], [6.596, 2.138, 22.23], [6.609, 3.783, 18.095], [4.146, 0.396, 17.904], [4.11, 2.091, 19.85], [2.758, 0.388, 21.741], [5.48, 0.388, 21.938], [9.261, 0.386, 23.328], [0.23, 0.388, 21.934], [1.344, 5.639, 22.224], [5.272, 5.483, 17.887], [5.155, 2.136, 23.754], [6.596, 9.137, 22.227], [3.052, 0.279, 19.695], [5.482, 7.386, 21.936], [9.258, 3.887, 23.331], [7.964, 9.14, 23.702], [3.222, 7.375, 19.622], [2.756, 3.888, 21.743], [10.406, 5.638, 23.752], [0.424, 9.215, 18.299], [2.877, 0.068, 16.597], [4.969, 8.256, 13.072], [9.68, 4.281, 15.493], [3.663, 3.402, 14.993], [10.381, 1.216, 14.478], [6.23, 3.165, 14.33], [9.203, 5.412, 19.525], [1.646, 5.619, 20.163], [10.112, 2.786, 16.456], [0.73, 6.409, 12.452], [5.311, 1.836, 16.16], [4.132, 5.493, 19.619], [1.808, 9.017, 16.859], [8.689, 8.338, 17.407], [5.508, 9.235, 14.467], [1.557, 9.15, 19.842], [8.017, 0.424, 19.735], [1.649, 0.546, 18.104], [7.805, 1.073, 15.229], [7.609, 3.845, 13.27], [7.096, 8.7, 15.337], [4.306, 5.654, 16.062]]}, "structure_after_r2SCAN": {"cell_angstrom": [10.5, 10.5, 29.0], "elements": "O O O O O O O O O Si O O Si Si O Si Si Si O O O O O O O Si O O O O O Si O O O O O O O O O O Si Si Si O Si O O O Si O O O Si Si O O Si Si Si O Si O Si Si O O Si O Si Si O Hf O O O O O O O Hf Hf O O O Hf Hf O Hf O O O Hf Hf O Hf O O O Hf O O O O O O Hf O O O O Hf O O Hf O Hf Hf O O O O Hf O Hf O O O O O Hf O Hf Hf O Hf Hf O Hf O Hf O O Ti Ti O Ti Pr Pr O O O O O O O O O Ti O Ti O O Ti O O", "tags": "10010001001010111010110111011000110111100011001000000010111011111011000022212112122111212112221111111212121121222111112212211211122222122122212211111111111111111111111", "positions_angstrom": [[2.63, 2.687, 10.207], [7.977, 2.748, 6.873], [0.426, 9.484, 7.455], [2.644, 9.547, 12.376], [2.584, 2.646, 5.745], [4.185, 0.449, 6.206], [9.515, 9.741, 5.268], [1.522, 5.659, 9.83], [2.039, 4.202, 7.772], [7.746, 1.691, 8.068], [0.006, 9.348, 12.095], [6.371, 1.012, 7.612], [2.585, 1.239, 9.48], [0.568, 9.525, 5.829], [6.489, 0.117, 17.809], [5.346, 5.206, 9.701], [1.779, 5.844, 11.403], [9.56, 9.828, 8.243], [6.376, -0.045, 10.388], [1.297, 8.131, 5.331], [8.531, 6.108, 10.152], [4.105, 0.73, 9.598], [8.597, 4.931, 5.631], [1.732, 6.81, 14.435], [7.637, 2.091, 9.632], [3.477, 3.374, 11.433], [0.085, 3.268, 6.243], [8.022, 8.104, 11.682], [5.975, 6.543, 10.465], [8.351, 9.051, 7.487], [9.152, 0.88, 8.073], [5.559, 10.349, 6.864], [3.736, 2.471, 12.714], [9.466, 6.615, 14.355], [2.138, 6.81, 7.507], [1.555, 0.248, 10.279], [9.487, 9.279, 9.746], [6.854, 2.315, 12.029], [2.537, 4.574, 12.052], [9.245, 4.48, 8.215], [2.243, 1.184, 7.898], [7.773, 6.522, 7.582], [0.414, 6.086, 13.873], [3.624, 8.38, 11.839], [9.147, 3.828, 6.707], [1.614, 5.299, 5.448], [5.856, 1.43, 14.733], [8.038, 7.598, 5.246], [1.598, 0.23, 5.496], [6.657, 4.666, 8.842], [1.607, 3.85, 6.253], [4.051, 5.562, 8.765], [10.165, 6.702, 6.611], [6.602, 9.758, 5.725], [7.268, 1.21, 10.948], [1.216, 6.734, 6.172], [1.038, 1.143, 12.753], [8.839, 3.225, 13.524], [5.041, 9.932, 9.614], [2.69, 1.112, 6.328], [7.434, 6.61, 11.243], [2.768, 7.092, 11.534], [9.078, 9.308, 11.294], [4.356, 8.783, 10.482], [1.333, 10.369, 11.861], [8.066, 5.465, 8.763], [4.815, 4.104, 10.783], [8.469, 0.304, 11.703], [8.619, 6.443, 6.21], [5.19, 9.317, 8.096], [2.451, 5.576, 8.52], [8.099, 9.102, 5.876], [4.868, 3.383, 21.702], [3.399, 6.883, 23.09], [2.103, 1.636, 23.465], [6.186, 5.195, 19.841], [4.545, 8.633, 23.515], [3.627, 8.867, 15.499], [3.552, 3.242, 17.639], [7.398, 3.384, 21.512], [7.504, 4.834, 14.93], [5.985, 5.133, 21.993], [0.734, 1.636, 21.99], [0.76, 3.472, 17.961], [3.491, 8.713, 19.822], [9.292, 5.386, 16.638], [0.736, 8.635, 21.988], [2.308, 3.344, 19.357], [9.796, 1.633, 23.516], [4.864, 1.655, 18.038], [6.707, 6.326, 17.467], [2.104, 8.638, 23.462], [2.102, 5.139, 23.464], [3.398, -0.117, 23.092], [-0.213, 1.647, 17.829], [8.653, 1.967, 18.859], [7.357, 3.37, 19.417], [8.944, -0.599, 18.575], [7.263, 5.495, 12.402], [0.945, 1.666, 19.818], [-0.145, 5.343, 18.344], [2.149, 6.885, 21.505], [0.562, 4.537, 14.495], [4.543, 5.132, 23.515], [9.466, 7.19, 18.874], [7.353, 5.136, 23.469], [6.244, 1.545, 19.855], [7.866, 9.92, 16.49], [-0.382, 3.386, 21.703], [6.751, 8.661, 19.75], [-0.38, 6.885, 21.702], [9.797, 8.635, 23.515], [8.649, 6.884, 23.095], [9.643, 10.671, 16.23], [1.795, 1.22, 15.548], [7.508, 6.715, 19.317], [5.284, 0.19, 13.801], [2.698, 7.068, 16.153], [3.397, 3.382, 23.093], [7.399, -0.115, 21.511], [1.412, 6.541, 17.726], [7.355, 1.637, 23.47], [7.4, 6.884, 21.511], [7.913, 6.683, 15.726], [3.96, 7.012, 17.824], [5.986, 1.635, 21.995], [6.094, 3.378, 17.867], [3.554, 0.026, 17.69], [3.549, 1.651, 19.639], [2.148, -0.115, 21.506], [4.87, -0.115, 21.703], [8.651, -0.117, 23.094], [-0.38, -0.115, 21.699], [0.734, 5.136, 21.989], [4.77, 5.097, 17.768], [4.545, 1.634, 23.52], [5.986, 8.634, 21.992], [2.45, -0.142, 19.472], [4.872, 6.884, 21.702], [8.648, 3.384, 23.097], [7.354, 8.637, 23.468], [2.628, 6.977, 19.428], [2.146, 3.385, 21.508], [9.796, 5.135, 23.518], [-0.097, 8.679, 17.966], [2.31, -0.264, 16.368], [4.74, 8.037, 12.985], [9.332, 4.166, 15.179], [3.094, 3.152, 14.793], [9.767, 1.157, 14.084], [5.83, 2.981, 14.272], [8.674, 4.885, 19.371], [1.076, 5.147, 19.945], [9.651, 2.671, 16.063], [0.42, 6.077, 12.24], [4.779, 1.508, 15.946], [3.546, 5.072, 19.412], [1.25, 8.652, 16.512], [8.9, 8.18, 16.695], [5.122, 9.02, 14.424], [0.96, 8.611, 19.628], [7.392, -0.119, 19.466], [1.05, 0.017, 17.928], [7.346, 0.862, 15.097], [7.149, 3.807, 13.188], [6.724, 8.488, 15.263], [3.789, 5.292, 15.929]]}, "notes_on_the_results": {"known_limit": "Where our DFT code holds a lanthanide's 4f shell in the core, it uses pslibrary's PAW files with an added f projector. That projector was set by agreement with VASP, so a repeat in VASP isn't wholly independent. "}, "run_times": ["melt and quench of 2 cells with the learned potential PET-MAD, 64 runs (167 atoms): 2,218 to 6,392 s each on 4 vCPUs (AMD EPYC, Intel Xeon).", "r²SCAN relaxation in our DFT code, 128 runs (167 atoms): 130 to 1,013 s each on 16 vCPUs (AMD EPYC, Intel Xeon).", "HSE06 single point in our DFT code, 4 runs (167 atoms): 500 to 757 s each on 16 vCPUs (AMD EPYC)."]}